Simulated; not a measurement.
{"formula": "Li2GeF6", "space_group": "P4_2/mnm", "property": "point defect", "of": {"defect": "Li on Ge's site"}, "method": {"name": "r²SCAN supercell at one k-point, searched from several starting structures in PBEsol, corrected for its size, and set against HSE06's band edges", "program": "VASP 6.6.1, with our DFT code for the band edges and the permittivity, and pydefect 0.10.1 for the correction"}, "notes": ["Charges from +1 to −3 were calculated, in a supercell of 90 atoms whose images lie 9.9 Å apart. There, at one mean-value k-point, away from Γ, VASP relaxed 19 defect structures with PBEsol, and then, with r²SCAN, the best at each charge that the defect held. A relaxation stops, often at its first step in the second functional, once it is predicted to gain under 4 meV more in the first or 8 meV in the second, and that gain is counted. One that runs out of steps may have up to 50 meV left. The size correction (after Kumagai and Oba) uses a static permittivity of 5.6 to 6.3 by axis.", "Each charge's spin was chosen at a k-point that splits degenerate levels, and in PBEsol unless another came close there, so a higher one may be the true one. Only the nearest neighbours are listed, so longer bonds may be left out.", "The remaining notes are on the crystal's structure and ground state.", "The gap of a halide in r²SCAN is typically 25 to 35% too narrow, by our tests."], "caution": "Some of these results are doubtful; see the notes after them.", "values": {"stable_charges": null, "transition_levels": null, "formation_energy_with_fermi_level_at_valence_band_top_eV": null, "formation_energy_with_fermi_level_in_mid_gap_eV": null}, "structure": {"cell": {"a": 4.558, "c": 8.756}, "sites": [["Li", "4e", 0, 0, 0.3384], ["Ge", "2a", 0, 0, 0], ["F", "4f", 0.2805, 0.2805, 0], ["F", "8j", 0.3096, 0.3096, 0.3493]], "relaxed_in": "r²SCAN", "starting_structure": "a calculated one from the Materials Project"}, "ground_state": {"method": "r²SCAN", "program": "our DFT code", "energy_above_hull_meV_per_atom": 0, "magnetic_order": "none"}, "notes_on_the_results": {"notes": ["The band edges are HSE06's, by our DFT code, 8.8 eV apart. Aligned by the mean electrostatic potential, HSE06's valence-band top lies 1.16 eV below r²SCAN's, and its conduction-band bottom 0.47 eV above r²SCAN's, whose gap is 7.19 eV with the supercell's settings. Unless it is said below, a deep level stays put while those edges move, so its depth changes by that edge's shift.", "The defect's levels aren't settled, since at a charge of 0 and −1 a run didn't finish or didn't settle.", "The study goes on without counting those runs of the defect, so none of the numbers below is settled. That leaves no calculated state at a charge of 0, though one there may be stable. It may lie far lower, so any formation energy below may be far too high, and any charge beyond those that were calculated is a guess. As the Fermi level rises through the gap, the defect's charge goes from +1 to −2, then −3. (+1/−2) isn't settled: at a charge of 0, a state that holds its hole may be missing. The charge of +1 may not be stable at all, since the state at a charge of 0 may lie lower. (−2/−3) lies 6.74 eV above the valence-band top and 2.07 eV below the conduction-band bottom: its hole traps itself on a pair of F that were 2.79 Å apart. That comes from the closed shell's own orbital, counted from the band edge, which avoids the self-interaction that spreads such a carrier. This level moves with that edge, so HSE06's shift is no part of its depth.", "At a charge of −3, it has 6 F at 1.93 to 2.05 Å, where Ge had 6 F at 1.80 Å. At a charge of +1, with four unpaired electrons and 96% of the atoms' spin on six F, it has 6 F at 1.76 to 1.92 Å, where Ge had 6 F at 1.80 Å, and 2 F atoms have moved 0.8 Å off their sites. At a charge of −2 the defect has the trapped hole. It is shared by two F, which close from 2.79 to 1.98 Å and hold 59% and 37% of its orbital. Farther out, one Li at 4.37 Å moves most, by 1.23 Å inwards.", "Formation energy, not settled: 1.24 eV with the Fermi level in mid-gap (3.90 eV at the valence-band top and −9.64 eV at the conduction-band bottom), under the conditions of growth that favour the defect most, with chemical potentials, counted from the elements at 0 K, of −5.25 eV for Li and −9.67 eV for Ge, in equilibrium with F₂ gas at 1000 K and 1 bar and solid LiF from the Materials Project. Under the conditions that favour it least, it costs 7.93 eV more. Where the energy is below zero, the defect would form until it had moved the Fermi level.", "At a charge of −2 the defect can capture an electron from the conduction-band bottom, which frees 2.07 eV. Its luminescence isn't settled, since its levels aren't, so these numbers are only for information. The atoms then move, by 5.7 amu^½ Å in mass-weighted distance, and give 2.29 eV to phonons, which is more than that, so it gives off no light. Of that relaxation, 0.47 eV is the correction for the cell's size, mostly for the ions' polarisation beyond it. The motion and its forces are only those within the cell. By the forces that set off that motion, the phonons' mean energy is 68 meV, and so the Huang–Rhys factor is 34. The two states' parabolas cross 0.01 eV up, which is the classical barrier to capture without light. Any error in HSE06's gap passes into these energies.", "At a charge of −1 at least one starting structure didn't settle, or rearranged the whole cell, and is left out.", "These further numbers aren't settled. By r²SCAN's own states, at +1, −1, −2 and −3, without the trapped one, (+1/−1) lies 2.07 eV above the valence-band top."], "on_the_method": {"known_error": "This sort of defect wasn't checked systematically, but donors' levels deeper than 0.1 eV were 0.4 eV from measured ones on average, and anion vacancies' 0.6 eV; formation energies were 0.5 eV off for Schottky and Frenkel pairs, nearly all in halides, and a like calculation of neutral oxygen vacancies was 0.8 eV off."}}, "run_times": {"this_property": ["Our DFT code, r²SCAN single point (18 atoms, 75 k-points): 6 s on 4 vCPUs (AMD EPYC).", "Our DFT code, HSE06 single point with band energies (18 atoms, 32 k-points, bands at 1 k-point): 19 s on 16 vCPUs (Intel Xeon).", "Our DFT code, r²SCAN single point with band energies (18 atoms, 128 k-points, bands at 4 k-points): 16 s on 4 vCPUs (Intel Xeon).", "Our DFT code, r²SCAN DFPT Γ-point phonons, permittivity and Born charges with their ground state (18 atoms, 75 k-points, further k-points of its own for the field's response): 36 s on 16 vCPUs (AMD EPYC).", "pydefect, finite-size charge corrections, 26 runs: 1 to 4 s each on 4 vCPUs, summing to 56 s.", "Its runs, timed or not, include those on the perfect crystal, and any on an element, but not those behind its hull of competing phases."]}}